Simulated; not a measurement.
{"formula": "WSe2", "space_group": "P6_3/mmc", "property": "point defect", "of": {"defect": "interstitial Na"}, "method": {"name": "HSE06 supercell at one k-point, with the atoms relaxed from where r²SCAN+rVV10 left them after a search in PBEsol, and corrected for its size, with r²SCAN+rVV10's changes of energy in a larger supercell of 114 atoms", "program": "VASP 6.6.1, with our DFT code for the band gap and the permittivities, and pydefect 0.10.1 for the correction", "known_error": "This sort of defect wasn't checked systematically, but donors' levels deeper than 0.1 eV were 0.3 eV from measured ones on average, and anion vacancies' 0.5 eV; those tests had no larger supercell and no relaxation in the hybrid. This method failed a later check on impurities of many sorts, though it would have passed without the cases in Ge. It missed 11 of 52 measured levels, and we allowed at most a fifth. With each missed one put at a band edge, it was off by 17% of the gap on average, and a guess of mid-gap by 24%. That leaves out 54 more, which it hadn't settled or hadn't been run for. Of the 33 in hosts other than Ge it missed 2, and was off by 9%, against that guess's 24%."}, "notes": ["Charges from +1 to −1 were calculated, in a supercell of 54 atoms whose images lie 9.9 Å apart. There, at one mean-value k-point, away from Γ, VASP relaxed eight defect structures with PBEsol, and then, with r²SCAN+rVV10, the best at each charge that the defect held. A relaxation stops, often at its first step in the second functional, once it is predicted to gain under 4 meV more in the first or 8 meV in the second, and that gain is counted. One that runs out of steps may have up to 50 meV left. The size correction (after Kumagai and Oba) uses a static permittivity of 6.4 to 14.6 by axis.", "Only its likeliest places were calculated, so a lower one may have been missed. Only the nearest neighbours are listed, so longer bonds may be left out.", "A shallow level's depth isn't the hybrid's own, since the model takes its mass and permittivity from the study in r²SCAN.", "The remaining notes are on the crystal's structure and ground state.", "The gap in r²SCAN+rVV10 is typically 20 to 30% too narrow, by our tests."], "caution": "Some of these results are doubtful; see the notes after them.", "structure": {"cell": {"a": 3.3, "c": 13.149}, "sites": [["W", "2c", "1/3", "2/3", 0.25], ["Se", "4f", "1/3", "2/3", 0.6233]], "relaxed_in": "r²SCAN+rVV10", "starting_structure": "a measured one from the Crystallography Open Database"}, "values": {"host_band_gap_eV": 1.52, "stable_charges": [1, 0], "transition_levels": [{"charges": "+1/0", "above_valence_band_eV": 1.46, "below_conduction_band_eV": 0.06, "kind": "shallow donor"}]}, "ground_state": {"method": "r²SCAN+rVV10", "program": "our DFT code", "energy_above_hull_meV_per_atom": 0, "magnetic_order": "none"}, "notes_on_the_results": {"notes": ["VASP then relaxed the perfect cell and two of the defect's structures in HSE06, on the same lattice but without dispersion forces. The perfect cell's atoms moved by up to 0.02 Å, which gained 0.13 eV, and the defect's structures were given the same moves beforehand. The valence-band top is the perfect cell's highest level, moved by r²SCAN's step from its k-point to the true top. The gap of 1.52 eV is HSE06's by our DFT code on r²SCAN's structure, plus the 0.02 eV by which relaxing widened it at the cell's k-point. These values leave out spin–orbit coupling, which narrows the ground state's gap by 0.08 eV.", "With r²SCAN+rVV10, VASP also relaxed the states that are stable or nearly so in a larger supercell, of 114 atoms whose images lie 14.4 Å apart, and corrected them likewise. That changed their energies by +0.08 eV at +1. HSE06 wasn't run in that cell, and its energies at those charges are given the same changes.", "As the Fermi level rises through the gap, the defect's charge goes from +1 to 0. (+1/0) is shallow: no deeper state of its electron was found, and a hydrogen-like model with a calculated band mass of 0.5 free-electron masses binds it by roughly 0.056 eV. No negative state was found to be stable in the gap.", "Counting from the valence-band top, the study from r²SCAN+rVV10's energies, in HSE06's gap of 1.50 eV on r²SCAN's structure, has (+1/0) shallow, about 0.056 eV from the conduction-band bottom by a hydrogen-like model.", "At a charge of +1, it has 6 Se at 2.66 Å.", "In HSE06 some of the charge is in a band at a charge of 0, so that state is left out.", "The defect's own relaxation in HSE06 gained 0.01 eV at +1.", "These further numbers aren't settled. A state at a charge of 0 isn't counted, since some of the charge is in a band. If it is counted, then by HSE06's own states, at +1 and 0, (+1/0) lies 0.14 eV inside the conduction band. The energy of so spread an electron depends on the cell. At its one k-point, the perfect crystal's lowest empty level lies 0.45 eV above the conduction-band bottom, and the electron gains up to 0.12 eV by exchange with itself.", "The functionals r²SCAN+rVV10 and HSE06 agree that this defect can turn positive (a donor level), and that it is stable at a charge of +1 and 0. A level counts here however deep it is, and needn't dope the crystal. The one level that can be compared is (+1/0): r²SCAN+rVV10 and HSE06 make it shallow by the same hydrogen-like model, and differ by 1% of the gap. These results aren't independent: the hybrid starts from r²SCAN+rVV10's structures and spins and tries no other charge, and r²SCAN+rVV10 takes HSE06's band edges. The defect wasn't calculated in DD-RSH-CAM.", "Across a series of dopants between the atoms in this crystal, r²SCAN+rVV10, HSE06 and DD-RSH-CAM mostly agree on the trend of the levels that all three give as values. Among 8 dopants, 18 pairs of those levels have the same charges and lie at least 5% of the gap apart in some functional, and all three put 17 of these pairs in the same order. That leaves out any level that one of them doesn't settle, on which they may agree less. On whether a dopant can turn positive, negative, both or neither anywhere in the gap, they agree for 10 of the 11 whose stable charges all three give."]}, "run_times": {"this_property": ["Our DFT code, r²SCAN single point, 2 runs (6 atoms): 4 s (363 k-points) and 6 s (98 k-points) on 4 vCPUs.", "Our DFT code, r²SCAN single point with band energies, 3 runs (6 atoms): from 4 s (98 k-points, bands at 27 k-points) to 15 s (243 k-points, bands at 4 k-points) on 4 vCPUs, summing to 28 s.", "Our DFT code, HSE06 single point with band energies (6 atoms, 128 k-points, bands at 3 k-points): 21 s on 16 vCPUs (AMD EPYC).", "Our DFT code, r²SCAN DFPT Γ-point phonons, permittivity and Born charges with their ground state (6 atoms, 128 k-points, further k-points of its own for the field's response): 44 s on 4 vCPUs (AMD EPYC 9R45).", "pydefect, finite-size charge corrections, 10 runs: 2 s each on 4 vCPUs (AMD EPYC), summing to 20 s.", "Its runs, timed or not, include those on the perfect crystal, and the semilocal search for the defect's structures."]}}